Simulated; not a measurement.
{"subject": "A step of wet etching: the Ge–O bond of Ge(OGeH₃)₂(OH)–OGeH₃, attacked in water by water, with 3 further water molecules", "context": "The cluster is a free molecule that stands for one site of GeO₂, with no lattice to hold it. The etchant is met in rinses and every aqueous bath. Clusters and etchants are crossed systematically, so this needn't be a workable etch, and one step's rate isn't a film's etch rate.", "cluster_smiles": "[OH][Ge:1]([O][GeH3])([O][GeH3])[O:2][GeH3]", "etchant_smiles": "[OH2:3]", "numbered_atoms": "1 is the centre, 2 leaves it, and 3 or an atom like it attacks. Protons on N, O, S and halogens are free to move, so the names are of the starting forms.", "total_charge": 0, "method": {"search": "A learned potential (OrbMol-v2), with a correction for the solvent that we fitted to DFT, searched at random for the complexes, intermediates and saddles, with protons passing directly or by way of the other molecules. It kept only paths on which the named etchant breaks the named bond, though a water may bind the centre too, and which leave the cluster's other bonds whole. So an attack by another of the molecules, on another bond or on a capping group may be faster. Most of that search ran on a quicker network that we taught to copy the potential, which then refined the lowest. All structures are closed shells, so no path by way of radicals, or of the solid's own electrons and holes, was searched.", "structures_and_vibrations": "B3LYP-D4 in PySCF, in a C-PCM continuum of water with SMD's radii (but at least 2 Å for metals), then converged the lowest candidates, followed each saddle downhill to both its ends by relaxations in short steps, and gave the vibrations, by differences of its forces. Its basis is def2-SVP on H to F, and def2-TZVP on heavier atoms without the main groups' f functions, with diffuse functions on N, chalcogens and halogens. Every structure, vibration and energy here is from DFT or beyond. ", "energies": "Final energies are single points by PySCF, in the def2-TZVPD basis with density fitting, in SMD's continuum of water at 25 °C, with SMD18's radii for Br and I and at least 2 Å for each metal. Elements past Kr have def2's scalar-relativistic core potentials, and there is no other relativity, no spin–orbit coupling and no counterpoise correction. The second continuum is C-PCM, with 1.2 times the van der Waals radii (1.32 Å for H, and at least 2.4 Å for metals) and no surface tensions. The values in a vacuum are on the same structures. There most ions with two or more negative charges don't bind their last electrons, which only the basis holds in.", "charges_and_bond_orders": "Charges, Wiberg's bond orders (both in intrinsic atomic orbitals) and frontier levels are ωB97M-V's in SMD. Atoms are numbered by their lines in that point's own structure, and angles are in degrees.", "free_energies": "A free energy adds to each method's energy the zero-point and thermal terms of a rigid rotor and harmonic oscillator, with Grimme's free-rotor entropy for soft modes, at 1 mol/L. Each state is the lowest arrangement that was found for it, with no symmetry number or entropy of conformers, so values are for one bond. Changes of conformer and of hydrogen bonds, the moves of protons away from an intermediate's centre or within the reactants' and products' complexes, and a metal's uptake of water are all taken to be fast.", "barriers_and_rates": "The barrier is the largest rise in free energy along the path, from the separate reactants, their complex, or any intermediate that is reached before that rise's top. B3LYP-D4, with estimated thermal terms, judges which minima off the path are so reached. But where such a minimum seemed deep enough to raise the barrier, and its way in lay within about 30 kJ/mol of that top, ωB97M-V at 25 °C settles it for all methods. Every method's barrier is along the path that is lowest by ωB97M-V, which needn't be its own lowest. Rates are Eyring's, with no tunnelling or recrossing. The continuum is that of pure water at 25 °C at every temperature, which is a rough stand-in for a hot or concentrated bath, and its own entropy is counted in the energy. Bringing molecules together costs a gas's entropy here, so a barrier from the separate reactants probably grows too fast with temperature, by roughly 15 kJ/mol in 100 K, and these rates give no reliable activation energy."}, "known_errors": "These calculations missed their check against measurements, in every method. On 31 measured rates of molecules in water, ωB97M-V's barriers are 13 kJ/mol (17%) off on average, which is over a hundredfold in rate. It orders 49 of 53 clearly different pairs of molecules' rates rightly, but its differences are about as far off as the measured ones are large. Against 19 etch rates of Si, Ge and their compounds, each taken as one site's barrier, it's 27 kJ/mol (30%) off, and orders only 16 of 21 clear pairs rightly, so it doesn't predict selectivities. Its 22 activation energies are 30 kJ/mol (51%) too low on average. No molecule tested an oxidation, fluoride's attack on Si, or any bond of Si or Ge but Si–O, and nothing tested HfO₂, ZrO₂, a low-k film or any III–V compound but AlN. In our own tests, three new searches in place of the one, with an earlier and less thorough way of following them up, moved 102 barriers by 4 kJ/mol (6%) on average, 13 of them by over 10, and by at most 26. Converging and vibrating the structures again in a triple-zeta basis on every atom moved 21 smaller cases' barriers by 1.2 kJ/mol (1.4%) on average, and by at most 4. The forces leave out the grid's response. Adding it, on a finer grid, moved 34 structures' free energies by 0.3 kJ/mol on average (0.4% of a typical barrier), and by at most 3.", "separate_reactants": {"about": "The zero of every level is the cluster alone at 1 mol/L, and the etchant together with its waters at 13.8 mol/L, which is pure water's 55.3 shared among such clusters, each in the continuum.", "cluster": {"centre": "Ge2", "centre's_charge": 1.75, "centre's_neighbours": [{"atoms": "Ge2–O7", "group": "O(Ge), which leaves", "length_ang": 1.76, "bond_order": 0.79, "charge": -0.94, "hydrogen_bonds_accepted": 0}, {"atoms": "Ge2–O1", "group": "OH", "length_ang": 1.778, "bond_order": 0.77, "charge": -0.87, "hydrogen_bonds_accepted": 0, "angle_from_the_leaving_atom": 104}, {"atoms": "Ge2–O3", "group": "O(Ge)", "length_ang": 1.765, "bond_order": 0.77, "charge": -0.95, "hydrogen_bonds_accepted": 0, "angle_from_the_leaving_atom": 112}, {"atoms": "Ge2–O5", "group": "O(Ge)", "length_ang": 1.765, "bond_order": 0.77, "charge": -0.95, "hydrogen_bonds_accepted": 0, "angle_from_the_leaving_atom": 112}], "highest_filled_eV": -10.648, "lowest_empty_eV": 0.566}, "etchant_with_its_waters": {"molecules": "4 H₂O", "highest_filled_eV": -11.552}}, "mechanism": "associative: the centre takes a new group, and the bond breaks afterwards", "lowest_path_found": [{"point": "the reactants' complex", "molecules": "Ge₄H₁₀O₄ + 4 H₂O", "free_energy_at_25_C_kJ_per_mol": {"ωB97M-V": 10.0, "PBE0-D3(BJ)": 6.1, "r²SCAN-D4": 4.7, "LC-ωPBE-D3(BJ)": 11.6, "ωB97M-V in C-PCM": 17.1}, "energy_without_thermal_terms_by_ωB97M-V_kJ_per_mol": -47.4, "centre": "Ge2", "centre's_charge": 1.74, "centre's_neighbours": [{"atoms": "Ge2–O7", "group": "O(Ge), which leaves", "length_ang": 1.757, "bond_order": 0.8, "charge": -0.94, "hydrogen_bonds_accepted": 0}, {"atoms": "Ge2–O1", "group": "OH", "length_ang": 1.763, "bond_order": 0.81, "charge": -0.88, "hydrogen_bonds_accepted": 0, "angle_from_the_leaving_atom": 106}, {"atoms": "Ge2–O3", "group": "O(Ge)", "length_ang": 1.776, "bond_order": 0.75, "charge": -0.92, "hydrogen_bonds_accepted": 1, "angle_from_the_leaving_atom": 112}, {"atoms": "Ge2–O5", "group": "O(Ge)", "length_ang": 1.775, "bond_order": 0.74, "charge": -0.92, "hydrogen_bonds_accepted": 1, "angle_from_the_leaving_atom": 110}], "imaginary_modes_counted_as_real_per_cm": ["5i"]}, {"point": "saddle 1", "what": "Between the two ends of its descents, Ge2–O9 forms, H23 moves from O9 to O11 and H27 moves from O11 to O3.", "unstable_mode_per_cm": "606i", "that_mode_mostly_changes": ["O3–H27", "O11–H27"], "free_energy_at_25_C_kJ_per_mol": {"ωB97M-V": 67.6, "PBE0-D3(BJ)": 64.2, "r²SCAN-D4": 48.9, "LC-ωPBE-D3(BJ)": 68.7, "ωB97M-V in C-PCM": 60.4}, "energy_without_thermal_terms_by_ωB97M-V_kJ_per_mol": 10.8, "centre": "Ge2", "centre's_charge": 1.69, "centre's_neighbours": [{"atoms": "Ge2–O7", "group": "O(Ge), which leaves", "length_ang": 1.813, "bond_order": 0.68, "charge": -0.92, "hydrogen_bonds_accepted": 1}, {"atoms": "Ge2–O1", "group": "OH", "length_ang": 1.82, "bond_order": 0.71, "charge": -0.89, "hydrogen_bonds_accepted": 0, "angle_from_the_leaving_atom": 125}, {"atoms": "Ge2–O3", "group": "O(Ge)", "length_ang": 1.863, "bond_order": 0.59, "charge": -0.84, "hydrogen_bonds_accepted": 1, "angle_from_the_leaving_atom": 113}, {"atoms": "Ge2–O5", "group": "O(Ge)", "length_ang": 1.857, "bond_order": 0.62, "charge": -0.96, "hydrogen_bonds_accepted": 0, "angle_from_the_leaving_atom": 93}, {"atoms": "Ge2–O9", "group": "OH", "length_ang": 1.906, "bond_order": 0.56, "charge": -0.87, "hydrogen_bonds_accepted": 1, "angle_from_the_leaving_atom": 90}], "other_changing_bonds": [{"atoms": "O3–H27", "length_ang": 1.245, "bond_order": 0.38}, {"atoms": "O9–H23", "length_ang": 1.697, "bond_order": 0.12}, {"atoms": "O11–H27", "length_ang": 1.176, "bond_order": 0.45}]}, {"point": "intermediate 1", "what": "an adduct", "molecules": "Ge₄H₁₂O₅ + 3 H₂O", "free_energy_at_25_C_kJ_per_mol": {"ωB97M-V": 35.2, "PBE0-D3(BJ)": 39.3, "r²SCAN-D4": 28.9, "LC-ωPBE-D3(BJ)": 40.4, "ωB97M-V in C-PCM": 31.1}, "energy_without_thermal_terms_by_ωB97M-V_kJ_per_mol": -26.1, "note": "It's the same molecule as intermediate 2, but for its conformer and any protons away from the centre, with a like group named as the one that leaves. So no saddle need be crossed between them.", "centre": "Ge2", "centre's_charge": 1.7, "centre's_neighbours": [{"atoms": "Ge2–O7", "group": "O(Ge), which leaves", "length_ang": 1.795, "bond_order": 0.71, "charge": -0.92, "hydrogen_bonds_accepted": 1}, {"atoms": "Ge2–O1", "group": "OH", "length_ang": 1.852, "bond_order": 0.64, "charge": -0.91, "hydrogen_bonds_accepted": 0, "angle_from_the_leaving_atom": 95}, {"atoms": "Ge2–O3", "group": "OH(Ge)", "length_ang": 2.058, "bond_order": 0.36, "charge": -0.78, "hydrogen_bonds_accepted": 0, "angle_from_the_leaving_atom": 87}, {"atoms": "Ge2–O5", "group": "O(Ge)", "length_ang": 1.784, "bond_order": 0.74, "charge": -0.93, "hydrogen_bonds_accepted": 0, "angle_from_the_leaving_atom": 118}, {"atoms": "Ge2–O9", "group": "OH", "length_ang": 1.814, "bond_order": 0.7, "charge": -0.85, "hydrogen_bonds_accepted": 1, "angle_from_the_leaving_atom": 120}]}, {"point": "intermediate 2", "what": "an adduct", "molecules": "Ge₄H₁₂O₅ + 3 H₂O", "free_energy_at_25_C_kJ_per_mol": {"ωB97M-V": 33.9, "PBE0-D3(BJ)": 38.5, "r²SCAN-D4": 27.9, "LC-ωPBE-D3(BJ)": 38.8, "ωB97M-V in C-PCM": 30.7}, "energy_without_thermal_terms_by_ωB97M-V_kJ_per_mol": -26.1, "note": "It's the same molecule as intermediate 1, but for its conformer and any protons away from the centre, with a like group named as the one that leaves. So no saddle need be crossed between them.", "centre": "Ge2", "centre's_charge": 1.7, "centre's_neighbours": [{"atoms": "Ge2–O7", "group": "OH(Ge), which leaves", "length_ang": 2.107, "bond_order": 0.33, "charge": -0.78, "hydrogen_bonds_accepted": 0}, {"atoms": "Ge2–O1", "group": "OH", "length_ang": 1.839, "bond_order": 0.65, "charge": -0.91, "hydrogen_bonds_accepted": 0, "angle_from_the_leaving_atom": 175}, {"atoms": "Ge2–O3", "group": "O(Ge)", "length_ang": 1.796, "bond_order": 0.72, "charge": -0.93, "hydrogen_bonds_accepted": 1, "angle_from_the_leaving_atom": 86}, {"atoms": "Ge2–O5", "group": "O(Ge)", "length_ang": 1.781, "bond_order": 0.74, "charge": -0.93, "hydrogen_bonds_accepted": 0, "angle_from_the_leaving_atom": 82}, {"atoms": "Ge2–O10", "group": "OH", "length_ang": 1.808, "bond_order": 0.71, "charge": -0.83, "hydrogen_bonds_accepted": 1, "angle_from_the_leaving_atom": 85}]}, {"point": "saddle 2", "what": "Between the two ends of its descents, Ge2–O7 breaks.", "unstable_mode_per_cm": "86i", "that_mode_mostly_changes": ["Ge2–O7"], "free_energy_at_25_C_kJ_per_mol": {"ωB97M-V": 34.3, "PBE0-D3(BJ)": 37.9, "r²SCAN-D4": 31.2, "LC-ωPBE-D3(BJ)": 39.1, "ωB97M-V in C-PCM": 29.4}, "energy_without_thermal_terms_by_ωB97M-V_kJ_per_mol": -22.0, "centre": "Ge2", "centre's_charge": 1.72, "centre's_neighbours": [{"atoms": "Ge2–O7", "group": "OH(Ge), which leaves", "length_ang": 2.44, "bond_order": 0.17, "charge": -0.82, "hydrogen_bonds_accepted": 0}, {"atoms": "Ge2–O1", "group": "OH", "length_ang": 1.81, "bond_order": 0.7, "charge": -0.89, "hydrogen_bonds_accepted": 0, "angle_from_the_leaving_atom": 170}, {"atoms": "Ge2–O3", "group": "O(Ge)", "length_ang": 1.766, "bond_order": 0.77, "charge": -0.93, "hydrogen_bonds_accepted": 0, "angle_from_the_leaving_atom": 78}, {"atoms": "Ge2–O5", "group": "O(Ge)", "length_ang": 1.777, "bond_order": 0.74, "charge": -0.92, "hydrogen_bonds_accepted": 1, "angle_from_the_leaving_atom": 84}, {"atoms": "Ge2–O9", "group": "OH", "length_ang": 1.789, "bond_order": 0.74, "charge": -0.83, "hydrogen_bonds_accepted": 1, "angle_from_the_leaving_atom": 76}], "other_imaginary_modes_counted_as_real_per_cm": ["9i"]}, {"point": "the products' complex", "molecules": "Ge₃H₈O₄ + GeH₄O + 3 H₂O", "free_energy_at_25_C_kJ_per_mol": {"ωB97M-V": 21.2, "PBE0-D3(BJ)": 15.0, "r²SCAN-D4": 11.9, "LC-ωPBE-D3(BJ)": 23.2, "ωB97M-V in C-PCM": 31.5}, "energy_without_thermal_terms_by_ωB97M-V_kJ_per_mol": -36.0, "centre": "Ge2", "centre's_charge": 1.75, "centre's_neighbours": [{"atoms": "Ge2–O7", "group": "OH(Ge), which leaves", "length_ang": 3.693, "bond_order": 0, "charge": -0.82, "hydrogen_bonds_accepted": 2}, {"atoms": "Ge2–O1", "group": "OH", "length_ang": 1.759, "bond_order": 0.82, "charge": -0.89, "hydrogen_bonds_accepted": 0}, {"atoms": "Ge2–O3", "group": "O(Ge)", "length_ang": 1.772, "bond_order": 0.75, "charge": -0.92, "hydrogen_bonds_accepted": 1}, {"atoms": "Ge2–O5", "group": "O(Ge)", "length_ang": 1.771, "bond_order": 0.76, "charge": -0.92, "hydrogen_bonds_accepted": 1}, {"atoms": "Ge2–O12", "group": "OH", "length_ang": 1.78, "bond_order": 0.77, "charge": -0.87, "hydrogen_bonds_accepted": 0}]}], "barrier": {"at_25_C_kJ_per_mol": {"ωB97M-V": 67.6, "PBE0-D3(BJ)": 64.2, "r²SCAN-D4": 48.9, "LC-ωPBE-D3(BJ)": 68.7, "ωB97M-V in C-PCM": 60.4}, "range_over_the_methods_kJ_per_mol": 19.8, "that_range_as_percent_of_ωB97M-V's_barrier": 29, "by_ωB97M-V_it_runs": "from the separate reactants to saddle 1", "its_parts_by_ωB97M-V_kJ_per_mol": {"energy_in_a_vacuum": -26.9, "the_continuum": 37.7, "zero_point_energy": 2.1, "thermal_enthalpy": -5.5, "minus_T_times_entropy": 60.3}, "the_same_rise_by_the_structures'_B3LYP-D4_kJ_per_mol": 66.5}, "rates": [{"celsius": 25, "barrier_by_ωB97M-V_kJ_per_mol": 67.6, "log10_of_the_rate_per_second_in_pure_water": {"ωB97M-V": 1.0, "PBE0-D3(BJ)": 1.5, "r²SCAN-D4": 4.2, "LC-ωPBE-D3(BJ)": 0.8, "ωB97M-V in C-PCM": 2.2}}, {"celsius": 80, "barrier_by_ωB97M-V_kJ_per_mol": 78.6, "log10_of_the_rate_per_second_in_pure_water": {"ωB97M-V": 1.2, "PBE0-D3(BJ)": 1.7, "r²SCAN-D4": 4.0, "LC-ωPBE-D3(BJ)": 1.1, "ωB97M-V in C-PCM": 2.3}}, {"celsius": 160, "barrier_by_ωB97M-V_kJ_per_mol": 94.6, "log10_of_the_rate_per_second_in_pure_water": {"ωB97M-V": 1.6, "PBE0-D3(BJ)": 2.0, "r²SCAN-D4": 3.8, "LC-ωPBE-D3(BJ)": 1.4, "ωB97M-V in C-PCM": 2.4}}], "another_path": {"mechanism": "associative: the centre takes a new group, and the bond breaks afterwards", "points": ["the reactants' complex", {"point": "saddle 3", "what": "Between the two ends of its descents, Ge2–O9 forms.", "unstable_mode_per_cm": "79i", "that_mode_mostly_changes": ["Ge2–O9"], "free_energy_at_25_C_kJ_per_mol": {"ωB97M-V": 32.6, "PBE0-D3(BJ)": 38.3, "r²SCAN-D4": 28.0, "LC-ωPBE-D3(BJ)": 38.8, "ωB97M-V in C-PCM": 27.4}, "energy_without_thermal_terms_by_ωB97M-V_kJ_per_mol": -22.7, "note": "By ωB97M-V, with the thermal terms, it lies under a neighbouring minimum, and so is no barrier from that side.", "centre": "Ge2", "centre's_charge": 1.71, "centre's_neighbours": [{"atoms": "Ge2–O7", "group": "O(Ge), which leaves", "length_ang": 1.769, "bond_order": 0.77, "charge": -0.94, "hydrogen_bonds_accepted": 0}, {"atoms": "Ge2–O1", "group": "OH", "length_ang": 1.784, "bond_order": 0.77, "charge": -0.86, "hydrogen_bonds_accepted": 0, "angle_from_the_leaving_atom": 118}, {"atoms": "Ge2–O3", "group": "O(Ge)", "length_ang": 1.793, "bond_order": 0.71, "charge": -0.89, "hydrogen_bonds_accepted": 2, "angle_from_the_leaving_atom": 115}, {"atoms": "Ge2–O5", "group": "O(Ge)", "length_ang": 1.795, "bond_order": 0.7, "charge": -0.95, "hydrogen_bonds_accepted": 0, "angle_from_the_leaving_atom": 104}, {"atoms": "Ge2–O9", "group": "OH₂", "length_ang": 2.438, "bond_order": 0.19, "charge": -0.76, "hydrogen_bonds_accepted": 0, "angle_from_the_leaving_atom": 79}], "other_imaginary_modes_counted_as_real_per_cm": ["12i"]}, {"point": "intermediate 3", "what": "an adduct", "molecules": "Ge₄H₁₂O₅ + 3 H₂O", "free_energy_at_25_C_kJ_per_mol": {"ωB97M-V": 35.4, "PBE0-D3(BJ)": 39.0, "r²SCAN-D4": 28.6, "LC-ωPBE-D3(BJ)": 41.5, "ωB97M-V in C-PCM": 31.4}, "energy_without_thermal_terms_by_ωB97M-V_kJ_per_mol": -26.1, "centre": "Ge2", "centre's_charge": 1.7, "centre's_neighbours": [{"atoms": "Ge2–O7", "group": "O(Ge), which leaves", "length_ang": 1.819, "bond_order": 0.67, "charge": -0.96, "hydrogen_bonds_accepted": 0}, {"atoms": "Ge2–O1", "group": "OH₂", "length_ang": 2.211, "bond_order": 0.27, "charge": -0.71, "hydrogen_bonds_accepted": 0, "angle_from_the_leaving_atom": 175}, {"atoms": "Ge2–O3", "group": "O(Ge)", "length_ang": 1.788, "bond_order": 0.73, "charge": -0.92, "hydrogen_bonds_accepted": 1, "angle_from_the_leaving_atom": 98}, {"atoms": "Ge2–O5", "group": "O(Ge)", "length_ang": 1.784, "bond_order": 0.72, "charge": -0.91, "hydrogen_bonds_accepted": 1, "angle_from_the_leaving_atom": 99}, {"atoms": "Ge2–O10", "group": "OH", "length_ang": 1.798, "bond_order": 0.74, "charge": -0.87, "hydrogen_bonds_accepted": 0, "angle_from_the_leaving_atom": 96}]}, {"point": "saddle 4", "what": "Between the two ends of its descents, H27 moves from O1 to O11 and H29 moves from O11 to O12.", "unstable_mode_per_cm": "673i", "that_mode_mostly_changes": ["O12–H29", "O11–H29"], "free_energy_at_25_C_kJ_per_mol": {"ωB97M-V": 68.1, "PBE0-D3(BJ)": 61.4, "r²SCAN-D4": 44.1, "LC-ωPBE-D3(BJ)": 68.1, "ωB97M-V in C-PCM": 66.5}, "energy_without_thermal_terms_by_ωB97M-V_kJ_per_mol": 7.4, "centre": "Ge2", "centre's_charge": 1.68, "centre's_neighbours": [{"atoms": "Ge2–O7", "group": "O(Ge), which leaves", "length_ang": 1.867, "bond_order": 0.6, "charge": -0.96, "hydrogen_bonds_accepted": 0}, {"atoms": "Ge2–O1", "group": "OH", "length_ang": 1.929, "bond_order": 0.52, "charge": -0.83, "hydrogen_bonds_accepted": 1, "angle_from_the_leaving_atom": 176}, {"atoms": "Ge2–O3", "group": "O(Ge)", "length_ang": 1.823, "bond_order": 0.67, "charge": -0.92, "hydrogen_bonds_accepted": 1, "angle_from_the_leaving_atom": 92}, {"atoms": "Ge2–O5", "group": "O(Ge)", "length_ang": 1.817, "bond_order": 0.66, "charge": -0.91, "hydrogen_bonds_accepted": 1, "angle_from_the_leaving_atom": 92}, {"atoms": "Ge2–O10", "group": "OH", "length_ang": 1.823, "bond_order": 0.71, "charge": -0.89, "hydrogen_bonds_accepted": 0, "angle_from_the_leaving_atom": 90}], "other_changing_bonds": [{"atoms": "O1–H27", "length_ang": 1.443, "bond_order": 0.24}, {"atoms": "O11–H27", "length_ang": 1.057, "bond_order": 0.6}, {"atoms": "O11–H29", "length_ang": 1.191, "bond_order": 0.44}, {"atoms": "O12–H29", "length_ang": 1.23, "bond_order": 0.4}]}, {"point": "intermediate 4", "what": "an adduct", "molecules": "Ge₄H₁₁O₅⁻ + H₃O⁺ + 2 H₂O", "free_energy_at_25_C_kJ_per_mol": {"ωB97M-V": 66.8, "PBE0-D3(BJ)": 62.3, "r²SCAN-D4": 46.6, "LC-ωPBE-D3(BJ)": 68.7, "ωB97M-V in C-PCM": 65.6}, "energy_without_thermal_terms_by_ωB97M-V_kJ_per_mol": 1.7, "centre": "Ge2", "centre's_charge": 1.68, "centre's_neighbours": [{"atoms": "Ge2–O7", "group": "O(Ge), which leaves", "length_ang": 1.869, "bond_order": 0.6, "charge": -0.96, "hydrogen_bonds_accepted": 0}, {"atoms": "Ge2–O1", "group": "OH", "length_ang": 1.904, "bond_order": 0.55, "charge": -0.86, "hydrogen_bonds_accepted": 1, "angle_from_the_leaving_atom": 177}, {"atoms": "Ge2–O3", "group": "O(Ge)", "length_ang": 1.837, "bond_order": 0.64, "charge": -0.9, "hydrogen_bonds_accepted": 1, "angle_from_the_leaving_atom": 92}, {"atoms": "Ge2–O5", "group": "O(Ge)", "length_ang": 1.822, "bond_order": 0.66, "charge": -0.91, "hydrogen_bonds_accepted": 1, "angle_from_the_leaving_atom": 92}, {"atoms": "Ge2–O10", "group": "OH", "length_ang": 1.826, "bond_order": 0.7, "charge": -0.89, "hydrogen_bonds_accepted": 0, "angle_from_the_leaving_atom": 90}]}, {"point": "saddle 5", "what": "Between the two ends of its descents, H26 moves from O10 to O7.", "unstable_mode_per_cm": "587i", "that_mode_mostly_changes": ["O7–H26", "O10–H26"], "free_energy_at_25_C_kJ_per_mol": {"ωB97M-V": 62.6, "PBE0-D3(BJ)": 60.9, "r²SCAN-D4": 44.3, "LC-ωPBE-D3(BJ)": 65.5, "ωB97M-V in C-PCM": 53.5}, "energy_without_thermal_terms_by_ωB97M-V_kJ_per_mol": 6.0, "note": "By ωB97M-V, with the thermal terms, it lies under a neighbouring minimum, and so is no barrier from that side.", "centre": "Ge2", "centre's_charge": 1.7, "centre's_neighbours": [{"atoms": "Ge2–O7", "group": "O(Ge), which leaves", "length_ang": 1.864, "bond_order": 0.58, "charge": -0.83, "hydrogen_bonds_accepted": 1}, {"atoms": "Ge2–O1", "group": "OH", "length_ang": 1.822, "bond_order": 0.71, "charge": -0.88, "hydrogen_bonds_accepted": 0, "angle_from_the_leaving_atom": 123}, {"atoms": "Ge2–O3", "group": "O(Ge)", "length_ang": 1.853, "bond_order": 0.6, "charge": -0.94, "hydrogen_bonds_accepted": 0, "angle_from_the_leaving_atom": 88}, {"atoms": "Ge2–O5", "group": "O(Ge)", "length_ang": 1.815, "bond_order": 0.69, "charge": -0.92, "hydrogen_bonds_accepted": 1, "angle_from_the_leaving_atom": 114}, {"atoms": "Ge2–O12", "group": "OH", "length_ang": 1.897, "bond_order": 0.57, "charge": -0.87, "hydrogen_bonds_accepted": 1, "angle_from_the_leaving_atom": 86}], "other_changing_bonds": [{"atoms": "O7–H26", "length_ang": 1.213, "bond_order": 0.41}, {"atoms": "O10–H26", "length_ang": 1.205, "bond_order": 0.42}]}, "intermediate 2", "saddle 2", "the products' complex"], "barrier_at_25_C_kJ_per_mol": {"ωB97M-V": 68.1, "PBE0-D3(BJ)": 62.3, "r²SCAN-D4": 46.6, "LC-ωPBE-D3(BJ)": 68.7, "ωB97M-V in C-PCM": 66.5}}, "net_reaction": {"about": "That bond's reaction with the neutral reagent, between separate molecules in the continuum with no explicit water, each at 1 mol/L but for water, which is pure. Against eight measured equilibria, ωB97M-V's net reactions are 28 kJ/mol (109%) too favourable for the four in which HF replaces a borate's OH, and 6 (47%) off on average for the rest.", "smiles": "O + [OH][Ge]([O][GeH3])([O][GeH3])[O][GeH3] >> [OH][GeH3] + [OH][Ge]([OH])([O][GeH3])[O][GeH3]", "free_energy_at_25_C_kJ_per_mol": {"ωB97M-V": -2.0, "PBE0-D3(BJ)": -1.8, "r²SCAN-D4": -4.1, "LC-ωPBE-D3(BJ)": 1.1, "ωB97M-V in C-PCM": -1.7}, "energy_without_thermal_terms_by_ωB97M-V_kJ_per_mol": 16.3}, "other_saddles_or_held_points": {"about": "These are the structures' own B3LYP-D4 energies, with no thermal terms, above the reactants' complex. None is on the paths above.", "list": [{"between": ["intermediate 4", "intermediate 1"], "is_a_saddle": true, "energy_kJ_per_mol": 59.8, "changing_bonds_ang": ["O–H 1.19", "O–H 1.23"]}, {"between": ["the reactants' complex", "intermediate 4"], "is_a_saddle": true, "energy_kJ_per_mol": 63.3, "changing_bonds_ang": ["Ge–O 1.95", "O–H 1.23", "O–H 1.06", "O–H 1.19", "O–H 1.45"]}, {"between": ["intermediate 3", "intermediate 1"], "is_a_saddle": true, "energy_kJ_per_mol": 66.3, "changing_bonds_ang": ["O–H 1.25", "O–H 1.70", "O–H 1.18"]}]}, "starts_in_the_search": 10375, "series": ["Ge(OH)–OGeH₃, with OH or OGeH₃ on the centre, in which what changes is the number of OGeH₃ groups on the centre", "Ge(OGeH₃)₂(OH)–OGeH₃ with each etchant"], "structures_ang": {"the separate cluster": ["O -1.548 -0.489 -2.768", "Ge -0.684 -0.200 -1.242", "O -0.814 1.510 -0.822", "Ge 0.299 2.519 0.217", "O 1.008 -0.665 -1.431", "Ge 2.173 -1.325 -0.189", "O -1.523 -1.223 -0.080", "Ge -1.664 -1.020 1.730", "H -1.151 -0.009 -3.512", "H -0.377 3.896 0.221", "H 0.344 1.874 1.610", "H 1.679 2.535 -0.457", "H 2.332 -0.262 0.908", "H 3.459 -1.544 -0.996", "H 1.581 -2.634 0.355", "H -0.241 -1.040 2.308", "H -2.496 -2.236 2.153", "H -2.378 0.314 1.994"], "the reactants' complex": ["O -0.224 1.018 -2.376", "Ge 0.123 1.182 -0.655", "O -1.244 0.550 0.286", "Ge -1.261 0.069 2.057", "O 1.576 0.253 -0.233", "Ge 2.827 0.657 1.042", "O 0.390 2.896 -0.377", "Ge -0.101 3.986 1.003", "O 1.285 -2.392 -1.018", "O -0.376 -1.619 -3.000", "O -0.912 -3.390 0.378", "O -2.432 -1.594 -1.081", "H -0.278 0.069 -2.665", "H -0.174 -0.996 2.257", "H -2.679 -0.479 2.248", "H -0.989 1.341 2.871", "H 3.596 -0.660 1.204", "H 3.694 1.792 0.479", "H 2.072 1.074 2.311", "H -1.598 3.765 1.265", "H 0.765 3.610 2.214", "H 0.210 5.388 0.465", "H 1.439 -1.481 -0.676", "H -0.172 -1.962 -3.883", "H -1.869 -1.659 -1.881", "H 0.306 -1.993 -2.378", "H 0.580 -2.767 -0.440", "H -0.913 -3.096 1.301", "H -1.540 -2.779 -0.083", "H -2.100 -0.784 -0.634"], "saddle 1": ["O 0.823 2.464 1.870", "Ge 0.346 1.093 0.772", "O -0.816 1.365 -0.658", "Ge -0.287 1.667 -2.397", "O 1.762 1.448 -0.376", "Ge 3.205 0.408 -0.636", "O 0.837 -0.640 0.983", "Ge 0.375 -1.705 2.387", "O -1.165 0.811 1.899", "O -2.603 -2.099 -0.801", "O -2.896 0.375 0.017", "O 0.078 -2.081 -1.218", "H 1.627 2.872 1.511", "H 0.406 3.031 -2.449", "H -1.647 1.686 -3.117", "H 0.586 0.503 -2.875", "H 3.853 0.057 0.718", "H 4.155 1.281 -1.481", "H 2.815 -0.863 -1.412", "H 0.579 -0.929 3.696", "H 1.367 -2.876 2.264", "H -1.072 -2.184 2.199", "H -2.509 0.412 0.943", "H -1.338 1.602 2.431", "H -2.769 -2.753 -0.105", "H -1.622 -2.135 -0.965", "H -1.943 0.880 -0.450", "H -2.848 -0.595 -0.265", "H 0.421 -1.530 -0.471", "H 0.281 -1.568 -2.015"], "intermediate 1": ["O -0.759 -0.358 2.552", "Ge 0.041 -0.314 0.882", "O 1.038 -0.164 -0.912", "Ge 2.237 -1.392 -1.594", "O 0.622 -1.998 0.794", "Ge 0.525 -3.253 2.103", "O -1.461 0.092 -0.014", "Ge -1.921 -0.503 -1.677", "O 1.169 1.004 1.410", "O 0.329 3.400 0.239", "O 0.983 2.190 -2.094", "O -2.337 2.631 0.438", "H -1.607 -0.824 2.518", "H 2.813 -0.657 -2.815", "H 3.289 -1.648 -0.512", "H 1.428 -2.630 -1.983", "H -0.954 -3.522 2.426", "H 1.301 -2.751 3.332", "H 1.200 -4.473 1.458", "H -1.343 -1.912 -1.861", "H -3.457 -0.503 -1.632", "H -1.387 0.493 -2.717", "H 1.011 1.183 2.352", "H 1.032 0.728 -1.380", "H -0.644 3.259 0.325", "H 0.705 2.620 0.708", "H 0.220 2.189 -2.692", "H 0.703 2.743 -1.315", "H -2.081 1.681 0.328", "H -2.698 2.692 1.335"], "intermediate 2": ["O -1.624 2.114 -0.295", "Ge -0.502 0.748 0.214", "O 0.375 0.626 -1.349", "Ge 2.177 0.377 -1.522", "O 0.353 1.508 1.579", "Ge 0.155 3.215 2.166", "O 0.627 -0.926 0.815", "Ge 1.575 -1.124 2.380", "O 0.133 -3.012 -0.726", "O -1.940 -0.294 0.557", "O -3.402 -1.021 -1.652", "O -0.870 -1.460 -2.733", "H -1.147 2.767 -0.828", "H 2.870 0.981 -0.294", "H 2.440 -1.129 -1.664", "H 2.515 1.138 -2.814", "H 1.202 3.316 3.286", "H -1.276 3.394 2.698", "H 0.463 4.175 1.005", "H 0.611 -0.814 3.529", "H 2.006 -2.599 2.352", "H 2.763 -0.162 2.298", "H 0.498 -1.758 0.266", "H -0.234 -2.533 -1.516", "H -1.814 -1.343 -2.476", "H -1.663 -1.128 0.967", "H -2.953 -0.706 -0.830", "H -3.846 -0.238 -2.011", "H 0.936 -3.452 -1.044", "H -0.430 -0.662 -2.358"], "saddle 2": ["O 0.156 2.225 -1.929", "Ge -0.248 0.794 -0.896", "O -1.933 1.001 -0.410", "Ge -2.856 2.565 -0.264", "O 0.943 0.945 0.414", "Ge 0.622 1.049 2.212", "O -0.731 -1.356 0.152", "Ge -2.248 -1.673 1.116", "O 0.061 -0.406 -2.187", "O 1.545 -2.670 0.844", "O 2.731 -0.736 -2.857", "O 3.148 -0.659 -0.092", "H 0.334 3.011 -1.391", "H -3.360 2.939 -1.667", "H -1.910 3.629 0.313", "H -4.000 2.210 0.695", "H 1.803 1.882 2.728", "H -0.730 1.749 2.403", "H 0.629 -0.381 2.768", "H -2.389 -0.582 2.186", "H -2.057 -3.063 1.749", "H -3.395 -1.652 0.100", "H 1.762 -0.632 -2.703", "H -0.217 -1.272 -1.839", "H 0.066 -1.848 0.480", "H 2.204 -1.997 0.530", "H 3.127 -0.742 -1.072", "H 2.826 -1.602 -3.280", "H 2.436 -0.005 0.097", "H 1.679 -2.723 1.802"], "the products' complex": ["O 1.638 1.786 0.926", "Ge 0.449 0.733 1.682", "O 0.773 -0.994 1.450", "Ge 2.257 -1.966 1.917", "O -1.153 1.024 0.988", "Ge -2.796 0.460 1.586", "O -0.986 0.769 -1.721", "Ge -2.476 1.152 -2.705", "O 1.686 1.385 -1.726", "O 2.531 -1.272 -1.960", "O -0.044 -1.778 -1.111", "O 0.537 1.192 3.399", "H 1.691 1.648 -0.065", "H 2.449 -1.801 3.431", "H 3.438 -1.406 1.110", "H 1.876 -3.392 1.506", "H -3.231 1.461 2.665", "H -3.662 0.516 0.325", "H -2.614 -0.961 2.137", "H -3.049 2.480 -2.185", "H -1.946 1.253 -4.141", "H -3.467 -0.009 -2.529", "H 2.087 0.492 -1.843", "H 0.719 1.226 -1.849", "H 3.105 -1.492 -1.209", "H 1.626 -1.556 -1.675", "H -0.445 -0.940 -1.437", "H 0.160 -1.578 -0.171", "H -1.117 0.926 -0.753", "H -0.034 0.641 3.959"], "saddle 3": ["O 1.160 1.487 -1.914", "Ge 0.119 0.508 -0.845", "O 0.182 0.826 0.919", "Ge -1.028 1.927 1.769", "O -1.469 1.275 -1.184", "Ge -2.143 1.804 -2.778", "O -0.138 -1.188 -1.278", "Ge -1.759 -2.020 -1.179", "O 2.329 -0.428 -0.419", "O 1.926 -2.919 0.687", "O 2.763 1.187 1.826", "O 0.175 -1.587 2.308", "H 2.066 1.139 -1.895", "H -0.995 3.294 1.076", "H -0.453 1.975 3.192", "H -2.402 1.249 1.717", "H -1.625 0.852 -3.870", "H -3.667 1.712 -2.607", "H -1.682 3.251 -3.025", "H -2.428 -1.611 0.142", "H -1.388 -3.509 -1.213", "H -2.588 -1.597 -2.401", "H 2.217 -1.354 -0.088", "H 2.723 0.062 0.335", "H 1.411 -3.484 0.092", "H 1.263 -2.539 1.317", "H 1.797 1.128 1.644", "H 2.894 0.688 2.646", "H 0.195 -0.721 1.839", "H 0.545 -1.406 3.185"], "intermediate 3": ["O -1.480 -1.841 0.612", "Ge 0.259 -0.549 1.050", "O -0.963 0.732 1.300", "Ge -0.567 2.304 2.156", "O 0.661 -0.878 -0.656", "Ge 0.970 -2.487 -1.462", "O 1.738 0.400 1.521", "Ge 3.045 0.991 0.426", "O 0.275 1.156 -2.434", "O 0.428 -1.817 2.315", "O -2.881 -1.082 -1.522", "O -2.136 1.479 -1.108", "H -2.087 -1.918 1.364", "H 0.378 3.127 1.270", "H 0.035 1.974 3.528", "H -1.952 2.960 2.276", "H -0.310 -2.866 -2.218", "H 1.326 -3.497 -0.363", "H 2.144 -2.204 -2.409", "H 4.039 1.687 1.372", "H 2.450 1.990 -0.584", "H 3.694 -0.208 -0.288", "H 0.482 0.434 -1.790", "H 0.932 1.843 -2.248", "H -1.322 1.501 -1.663", "H 1.224 -1.614 2.834", "H -2.041 -1.566 -0.172", "H -3.839 -1.189 -1.429", "H -2.715 -0.103 -1.456", "H -1.787 1.240 -0.219"], "saddle 4": ["O -1.329 -1.772 0.665", "Ge 0.089 -0.544 1.117", "O -1.090 0.846 1.168", "Ge -0.635 2.490 1.824", "O 0.814 -0.873 -0.516", "Ge 0.937 -2.489 -1.339", "O 1.519 0.547 1.618", "Ge 2.923 1.004 0.599", "O 0.188 1.027 -2.352", "O 0.321 -1.553 2.618", "O -2.783 -1.260 -1.299", "O -2.211 1.082 -1.210", "H -1.858 -2.002 1.443", "H -0.134 2.346 3.267", "H -1.987 3.230 1.779", "H 0.382 3.165 0.893", "H -0.332 -2.711 -2.178", "H 1.119 -3.571 -0.264", "H 2.181 -2.350 -2.233", "H 3.773 1.918 1.507", "H 2.462 1.784 -0.648", "H 3.725 -0.249 0.199", "H 0.500 0.366 -1.680", "H 0.726 1.817 -2.191", "H -1.367 1.174 -1.743", "H 1.056 -1.166 3.120", "H -2.184 -1.541 -0.475", "H -2.394 -1.686 -2.081", "H -2.544 -0.094 -1.345", "H -1.865 1.065 -0.263"], "intermediate 4": ["O -1.278 -1.798 0.601", "Ge 0.133 -0.612 1.079", "O -1.037 0.799 1.193", "Ge -0.585 2.395 1.971", "O 0.843 -0.855 -0.581", "Ge 0.889 -2.422 -1.502", "O 1.567 0.468 1.600", "Ge 2.942 0.986 0.569", "O 0.104 1.123 -2.256", "O 0.387 -1.649 2.560", "O -2.938 -1.262 -1.346", "O -2.163 1.144 -1.051", "H -1.755 -2.096 1.389", "H 0.431 3.136 1.090", "H -0.082 2.129 3.394", "H -1.938 3.132 1.982", "H -0.414 -2.566 -2.303", "H 1.090 -3.571 -0.502", "H 2.102 -2.256 -2.434", "H 2.443 1.804 -0.637", "H 3.758 -0.237 0.107", "H 3.795 1.880 1.494", "H 0.476 0.426 -1.649", "H 0.636 1.916 -2.086", "H -1.311 1.230 -1.616", "H 1.128 -1.271 3.059", "H -2.308 -1.549 -0.610", "H -2.586 -1.665 -2.154", "H -2.548 0.211 -1.272", "H -1.779 1.030 -0.089"], "saddle 5": ["O 0.663 -1.777 1.891", "Ge 0.183 -0.457 0.731", "O -1.256 -1.472 0.154", "Ge -1.821 -3.073 0.741", "O -0.868 0.938 1.224", "Ge -2.689 0.846 1.286", "O 0.772 -0.390 -1.036", "Ge 0.049 -1.439 -2.379", "O 3.675 1.717 -0.216", "O 1.531 1.782 -1.778", "O -0.093 3.140 -0.191", "O 1.741 0.533 1.166", "H 1.498 -1.541 2.325", "H -3.094 -3.352 -0.084", "H -2.152 -2.998 2.243", "H -0.749 -4.143 0.461", "H -3.249 0.721 -0.139", "H -3.116 -0.313 2.197", "H -3.062 2.207 1.904", "H -1.377 -0.968 -2.678", "H 0.165 -2.899 -1.942", "H 1.005 -1.109 -3.539", "H 4.347 1.069 -0.480", "H 2.427 1.870 -1.341", "H -0.895 3.497 -0.603", "H 1.170 0.688 -1.423", "H -0.402 2.373 0.360", "H 0.923 2.392 -1.259", "H 1.641 0.939 2.040", "H 3.033 1.216 0.364"]}, "run_times": ["search by a learned potential (OrbMol-v2) plus a model of solvation (30 atoms): 760 s on 32 vCPUs (Intel Xeon).", "convergence of saddles, with the descents to their ends, by B3LYP-D4 in C-PCM water, in PySCF, 8 runs (30 atoms): 808 to 1,558 s each on 16 vCPUs (AMD EPYC, Intel Xeon).", "relaxation of the lowest candidates by B3LYP-D4 in C-PCM water, in PySCF, 7 runs (30 atoms): 112 to 1,051 s each on 16 vCPUs (AMD EPYC, Intel Xeon).", "vibrations by B3LYP-D4 in C-PCM water, in PySCF, 11 runs (30 atoms): 909 to 1,771 s each on 32 vCPUs (AMD EPYC, Intel Xeon).", "def2-TZVPD single points in PySCF, in four functionals in SMD water, and in ωB97M-V also in C-PCM and a vacuum, 14 runs (30 atoms): 854 to 1,377 s each on 8 vCPUs (AMD EPYC, Intel Xeon).", "search by a learned potential (OrbMol-v2) plus a model of solvation, 3 runs (12 to 18 atoms): 149 to 287 s each on 16 vCPUs (AMD EPYC).", "relaxation of the lowest candidates by B3LYP-D4 in C-PCM water, in PySCF, 2 runs (15 to 18 atoms): 326 to 346 s each on 8 vCPUs (AMD EPYC, Intel Xeon).", "vibrations by B3LYP-D4 in C-PCM water, in PySCF, 2 runs (15 to 18 atoms): 183 to 479 s each on 16 vCPUs (AMD EPYC).", "relaxation of the lowest candidates by B3LYP-D4 in C-PCM water, in PySCF, 3 runs (3 to 12 atoms): 17 to 133 s each on 4 vCPUs (AMD EPYC).", "vibrations by B3LYP-D4 in C-PCM water, in PySCF, 3 runs (3 to 12 atoms): 7 to 235 s each on 4 vCPUs (AMD EPYC, Intel Xeon).", "search by a learned potential (OrbMol-v2) plus a model of solvation, 2 runs (3 to 6 atoms): 10 to 14 s each on 4 vCPUs (AMD EPYC).", "def2-TZVPD single points in PySCF, in four functionals in SMD water, and in ωB97M-V also in C-PCM and a vacuum, 5 runs (3 to 18 atoms): 18 to 619 s each on 4 vCPUs (AMD EPYC)."]}